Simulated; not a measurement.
{"material": "amorphous Ge₄₄Te₅₆", "family": "selector and phase-change alloys", "design": {"base": "Ge", "second": "Te", "second_percent": 56, "third": null, "third_percent": 0, "fourth": null, "fourth_percent": 0}, "nominal_atomic_percent": {"Ge": 44.0, "Te": 56.0}, "method": "One cell of this glass, which learned potentials quenched from the melt and DFT then relaxed. One cell's values scatter about the glass's. The melts were cooled under a load, which was chosen to bring six trial glasses near their measured densities. So fast a quench leaves more disorder than a real glass has, and the composition may really crystallise or unmix. VASP then calculated the cells in r²SCAN+rVV10 at one k-point, without spin. A cell counts as relaxed if no force is over 0.15 eV/Å. A learned potential proposes how the ions follow a strain or a field, and directions in which it slides are pinned. That can leave one cell's modulus a fifth too high. The moduli are Voigt's averages, an upper bound. Neighbours are counted within 0.4 Å of the sum of their covalent radii but not across four-membered rings, and their means are over the atoms. The mean bond length averages each kind of bond's median. The formation energy is from the elements' crystals and molecules, whose runs had their own cutoff and k-meshes, with no correction. The electrons' responses are plain r²SCAN's. The spectrum is of independent electrons on a finer mesh, with the empty bands raised by HSE06's shift. Tauc's line is fitted where α is 100,000 to 400,000 per cm. The index is at 1550 nm, from that spectrum alone. The index leaves out the defects' absorption, below the Tauc gap or under 0.25 eV in r²SCAN. A nearly gapless cell's index can be a fifth from the others'.", "check_against_measurements": {"summary": "Against measurements on chalcogenide films and glasses, this method's mean error, and its root-mean-square error in a change, were: density 3% low and 4% (32 cases, and 1 with no value); Young's modulus 14% low and 20% (32 cases); index 7% high and 11% (18 cases); dielectric constant κ 4% high and 24% (8 cases, and 2 with no value); Tauc gap 22% low and 29% (27 cases). Over amorphous materials of all sorts, they were 1% high and 2% for 50 bond lengths, and 1% high and 13% for 53 coordination numbers. Between like materials the Tauc gap did no better than predicting no change. There were too few cases to judge dielectric constant κ. No formation energy or thermal conductivity was compared.", "properties": {"density": {"bar": "met", "least_change_taken_as_resolved": "10%"}, "Young's modulus": {"bar": "missed, with an error in a change of 20%, against a bar of 13% and 44% for predicting no change", "least_change_taken_as_resolved": "22%"}, "refractive index": {"bar": "missed, with an error in a change of 11%, against a bar of 3.5% and 22% for predicting no change", "least_change_taken_as_resolved": "13%"}, "mean bond length": {"bar": "missed, with an error in a change of 2.7% among films, against a bar of 2% and 22% for predicting no change", "least_change_taken_as_resolved": "4%"}, "mean coordination number": {"bar": "missed, with an error in a change of 13% (15% among films), against a bar of 10% and 69% for predicting no change", "least_change_taken_as_resolved": "17%"}}, "failed": {"Tauc gap, between like materials": "an error in a change of 29%, against a bar of 9% and 24% for predicting no change"}}, "atoms_in_the_cell": {"Ge": 44, "Te": 56}, "density_g_per_cm3": 5.327, "youngs_modulus_gpa": 22.381, "mean_coordination": 2.92, "mean_bond_length_angstrom": 2.682, "formation_energy_ev_per_atom": 0.065, "bulk_modulus_gpa": 18.687, "shear_modulus_gpa": 8.606, "failures": [], "structure_from_the_learned_potential": {"cubic_cell_side_angstrom": 14.66, "positions_angstrom": {"Ge": [[13.875, 8.471, 13.917], [9.148, 2.986, 9.742], [10.173, 12.371, 7.886], [6.804, 13.834, 11.395], [6.471, 0.526, 0.225], [6.682, 7.975, 10.915], [1.989, 11.207, 13.342], [12.953, 13.581, 1.739], [5.985, 6.077, 4.377], [2.133, 4.205, 4.793], [1.428, 8.158, 2.434], [13.279, 8.886, 9.481], [0.704, 14.231, 8.594], [10.969, 12.681, 5.558], [5.271, 8.736, 12.83], [3.633, 12.128, 6.183], [5.319, 11.01, 13.873], [8.451, 2.533, 2.637], [5.158, 9.718, 3.55], [4.462, 3.3, 0.373], [13.6, 5.3, 7.836], [4.572, 13.048, 2.297], [3.397, 2.307, 8.517], [12.196, 1.844, 7.255], [11.896, 6.208, 2.468], [12.591, 11.188, 2.302], [3.738, 8.405, 6.77], [7.732, 6.479, 2.675], [8.911, 14.336, 8.693], [9.188, 9.811, 3.274], [2.528, 1.595, 5.104], [2.2, 2.115, 0.033], [1.196, 5.93, 8.928], [2.673, 6.447, 13.319], [14.475, 4.718, 3.725], [12.959, 2.505, 0.191], [6.724, 5.082, 8.331], [9.956, 6.545, 10.529], [0.665, 14.2, 1.915], [11.949, 5.367, 11.345], [8.305, 9.777, 10.139], [0.219, 14.254, 12.251], [2.025, 10.633, 9.332], [11.573, 0.28, 3.23]], "Te": [[10.566, 10.275, 0.956], [9.886, 7.22, 4.053], [2.762, 8.728, 11.924], [11.344, 7.526, 0.112], [12.039, 7.391, 7.657], [0.64, 3.002, 12.764], [12.916, 14.56, 9.662], [14.39, 11.569, 12.009], [11.4, 2.787, 2.551], [2.107, 13.739, 4.019], [0.246, 10.451, 1.44], [9.361, 13.644, 3.709], [7.28, 8.783, 1.542], [4.556, 0.837, 6.553], [3.696, 5.551, 3.135], [6.048, 12.099, 4.429], [4.166, 12.227, 11.877], [8.204, 11.583, 11.95], [2.192, 14.027, 14.436], [12.172, 11.885, 9.484], [0.605, 6.33, 0.33], [4.574, 10.525, 8.244], [9.478, 0.532, 11.076], [0.95, 8.459, 7.932], [11.134, 4.53, 13.619], [12.923, 14.504, 5.473], [12.246, 10.519, 4.82], [9.155, 6.097, 8.077], [5.242, 1.717, 12.973], [13.945, 7.413, 3.975], [13.973, 7.013, 11.399], [2.6, 9.94, 4.754], [10.596, 8.999, 11.117], [7.999, 6.113, 12.158], [12.397, 14.505, 14.069], [3.076, 4.915, 7.144], [12.602, 4.168, 5.639], [5.009, 6.701, 14.464], [6.993, 12.566, 0.48], [3.673, 10.513, 1.201], [8.733, 10.257, 7.586], [6.455, 13.649, 8.731], [5.308, 1.544, 2.343], [6.394, 2.937, 9.684], [2.504, 14.551, 10.382], [4.973, 6.821, 9.294], [0.83, 1.833, 7.236], [12.692, 3.543, 9.676], [6.337, 8.267, 5.697], [8.971, 1.085, 0.432], [9.402, 1.79, 7.198], [0.469, 2.151, 2.116], [2.848, 4.353, 11.707], [6.599, 4.083, 5.854], [0.824, 12.047, 7.245], [8.038, 4.593, 0.978]]}}, "structure_relaxed_by_dft": {"cubic_cell_side_angstrom": 14.772, "positions_angstrom": {"Ge": [[13.986, 8.547, 13.936], [9.201, 3.05, 9.885], [10.153, 12.486, 7.985], [6.923, 13.992, 11.639], [6.428, 0.584, 0.108], [6.804, 8.078, 11.03], [1.963, 11.126, 13.391], [13.02, 13.572, 1.93], [6.093, 6.119, 4.42], [2.109, 4.263, 4.721], [1.484, 8.338, 2.484], [13.675, 9.003, 9.473], [0.653, 14.286, 8.642], [11.0, 12.718, 5.674], [5.389, 8.797, 12.993], [3.66, 12.24, 6.19], [5.273, 11.1, 14.056], [8.47, 2.446, 2.484], [5.22, 9.815, 3.58], [4.31, 3.355, 0.247], [13.716, 5.361, 7.761], [4.792, 13.175, 2.405], [3.318, 2.401, 8.562], [12.254, 1.77, 7.4], [12.094, 6.288, 2.476], [12.651, 11.195, 2.496], [3.895, 8.528, 6.806], [7.88, 6.507, 2.734], [8.926, 14.49, 8.791], [9.227, 9.84, 3.28], [2.598, 1.656, 5.156], [2.071, 2.13, 14.757], [1.216, 5.775, 8.896], [2.733, 6.542, 13.455], [14.479, 4.834, 3.7], [12.931, 2.175, 0.149], [6.833, 5.176, 8.463], [10.111, 6.684, 10.553], [0.638, 14.272, 1.973], [12.122, 5.489, 11.334], [8.355, 9.922, 10.248], [0.231, 14.368, 12.411], [2.042, 10.606, 9.318], [11.625, 0.229, 3.327]], "Te": [[10.683, 10.375, 1.026], [10.054, 7.286, 4.083], [2.904, 8.771, 11.961], [11.449, 7.559, 0.016], [12.225, 7.507, 7.77], [0.516, 3.023, 12.818], [12.929, 14.644, 9.647], [14.604, 11.717, 11.913], [11.373, 2.653, 2.468], [2.209, 13.982, 4.065], [0.131, 10.519, 1.457], [9.383, 13.771, 3.863], [7.379, 8.758, 1.524], [4.58, 0.92, 6.669], [3.8, 5.592, 3.142], [6.156, 12.183, 4.59], [4.094, 12.216, 12.004], [8.239, 11.662, 12.15], [2.171, 14.181, 14.559], [12.16, 11.94, 9.55], [0.689, 6.47, 0.369], [4.614, 10.654, 8.281], [9.47, 0.532, 11.216], [1.109, 8.346, 7.906], [11.514, 4.746, 13.72], [12.973, 14.507, 5.581], [12.228, 10.492, 4.996], [9.281, 6.067, 8.15], [4.989, 1.637, 13.018], [14.087, 7.547, 4.031], [14.194, 7.076, 11.443], [2.608, 10.074, 4.825], [10.708, 9.161, 11.082], [8.179, 6.218, 12.233], [12.444, 14.278, 14.321], [3.125, 4.888, 7.073], [12.661, 4.171, 5.63], [5.156, 6.563, 14.408], [6.996, 12.751, 0.445], [3.656, 10.791, 1.292], [8.608, 10.436, 7.678], [6.456, 13.826, 8.977], [5.315, 1.62, 2.245], [6.493, 3.077, 9.898], [2.379, 14.689, 10.49], [5.072, 6.933, 9.377], [0.841, 1.824, 7.269], [12.801, 3.617, 9.666], [6.475, 8.325, 5.712], [8.951, 1.139, 0.176], [9.469, 1.856, 7.31], [0.262, 2.102, 2.052], [2.802, 4.373, 11.961], [6.724, 4.184, 5.993], [0.82, 12.08, 7.264], [8.294, 4.685, 0.993]]}}, "run_times": ["melt and quench on a learned NEP in LAMMPS, and an anneal on PET-MAD-S 1.6, 6 runs (100 atoms): 686 to 1,038 s each on 4 vCPUs (Intel Xeon).", "r²SCAN+rVV10 relaxation in VASP, 6 runs (100 atoms): 483 to 2,418 s each on 16 vCPUs (AMD EPYC, Intel Xeon).", "r²SCAN response to a field in VASP, 2 runs (100 atoms): 1,969 to 2,316 s each on 16 vCPUs (AMD EPYC).", "r²SCAN+rVV10 force constants in VASP, 2 runs (100 atoms): 620 to 768 s each on 16 vCPUs (AMD EPYC).", "r²SCAN+rVV10 elastic constants in VASP, 6 runs (100 atoms): 798 to 1,278 s each on 16 vCPUs (AMD EPYC, Intel Xeon).", "HSE06 levels in VASP, 4 runs (100 atoms): 149 to 255 s each on 16 vCPUs (AMD EPYC, Intel Xeon).", "r²SCAN optical spectrum in VASP, 4 runs (100 atoms): 328 to 815 s each on 16 vCPUs (AMD EPYC, Intel Xeon).", "r²SCAN response to a field in VASP, with no result, 2 runs: 54 to 55 s each on 16 vCPUs (Intel Xeon)."]}